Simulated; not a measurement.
{"formula": "Tl3SnBr6", "space_group": "R-3", "property": "Mössbauer parameters", "of": {"nucleus": "119Sn"}, "method": {"name": "r²SCAN+rVV10", "program": "dft", "known_error": "In our tests its isomer shifts missed 27 measured ones by 0.12 mm/s on average, and its splittings were typically a quarter off, and too large for tin(II)."}, "notes": ["The parameters are for atoms at rest. Velocities are for the γ ray of 23.87 keV. The splitting has the sign of eQVzz, for the excited level's tabulated quadrupole moment Q of −132 mb (Stone, IAEA, INDC(NDS)-0833, 2021). A site's number counts its element's sites in the structure's order.", "The isomer shift is against CaSnO₃ or SnO₂, from the density at the nucleus by a straight line that is fitted to the measured shifts of 27 sites. How well it ranks similar crystals hasn't been tested.", "Spin–orbit coupling is left out, which can move the gradients at and beside Tl and Sn. In our tests it moved some heavy elements' by next to nothing, and Bi's in Bi₂Se₃ by over half.", "The remaining notes are on the crystal's structure and ground state.", "Without spin–orbit coupling, the gap in r²SCAN+rVV10 of a halide of Tl or Pb is typically about 10% too narrow."], "values": {"sites": {"Sn1": {"isomer_shift_mm_per_s": 4.2, "quadrupole_splitting_mm_per_s": 0.03, "Vzz_1e21_V_per_m2": -0.42, "asymmetry": 0, "Vzz_axis": "along c"}, "Sn2": {"isomer_shift_mm_per_s": 1.09, "quadrupole_splitting_mm_per_s": -0.01, "Vzz_1e21_V_per_m2": 0.166, "asymmetry": 0, "Vzz_axis": "along c"}}, "mean_isomer_shift_mm_per_s": 2.64}, "structure": {"cell": {"a": 12.993, "c": 14.531}, "sites": [["Tl", "18f", 0.0558, 0.2576, 0.2236], ["Sn", "3a", 0, 0, 0], ["Sn", "3b", 0, 0, 0.5], ["Br", "18f", 0.0458, 0.2021, 0.8832], ["Br", "18f", 0.084, 0.1911, 0.604]], "relaxed_in": "r²SCAN+rVV10", "starting_structure": "a calculated one from the Alexandria database"}, "ground_state": {"method": "r²SCAN+rVV10", "program": "dft", "energy_above_hull_meV_per_atom": 64, "magnetic_order": "none"}, "notes_on_the_results": {"notes": ["By Löwdin's projections, Sn1's valence shell holds 1.94 s and 1.48 p electrons, of which the p orbital along the axis of Vzz holds 0.49 electrons, and the two across it 0.49 each on average; Sn2's valence shell holds 1.19 s and 1.89 p electrons, of which the p orbital along the axis of Vzz holds 0.63 electrons, and the two across it 0.63 each on average. These counts move charge from anions to cations, so they compare only between sites with like neighbours, and to about 0.03 electron. In our tests an imbalance of under 0.2 electron followed the gradient poorly. In a few test crystals an s electron was worth about +3.6 mm/s of shift, and a p electron −0.4."]}, "run_times": {"this_property": ["r²SCAN+rVV10 single point with electric field gradients (20 atoms, 54 k-points): 11 s on 16 vCPUs (Intel Xeon).", "r²SCAN+rVV10 single point (20 atoms, 54 k-points): 30 s on 16 vCPUs (Intel Xeon).", "Together these used 11 vCPU-minutes."]}}